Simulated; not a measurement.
{"formula": "BiIr2O6", "space_group": "P-31m", "property": "band gap", "method": {"name": "HSE06, without phonons or spin–orbit coupling", "program": "dft", "known_error": "In our one test on a magnet of a 4d or 5d metal HSE06's gap was about 2 eV wider than the measured one, and in 44 magnetic insulators of 3d metals it missed by 0.7 eV on average."}, "notes": ["Whether the gap is direct is judged in the zone of the magnetic cell, which is twice as large as the crystal's primitive cell and folds its bands.", "Spin–orbit coupling, which is left out, may narrow or close this gap.", "In our tests on 266 insulators with bismuth, it took 0.45 eV off the gap in the median, and up to 1.7.", "HSE06 with spin–orbit coupling isn't set up here for magnets.", "An atomic sphere holds only a third to three quarters of a 4d or 5d ion's spin.", "The remaining notes are on the crystal's structure and ground state.", "The magnetic orders were compared without spin–orbit coupling, which is strong on Ir, and can change which is lowest.", "r²SCAN can choose the wrong magnetic order, or give one to a crystal that really has none."], "caution": "Some of these results are doubtful; see the notes after them.", "values": {"band_gap_eV": 0.76, "gap_type": "indirect", "least_direct_gap_eV": 0.8, "band_gap_with_spin_orbit_eV": null, "sizes_of_the_largest_moments_within_atomic_spheres_μB": {"Ir": 0.61, "O": 0.16}}, "structure": {"cell": {"a": 5.269, "c": 4.805}, "sites": [["Bi", "1a", 0, 0, 0], ["Ir", "2d", "1/3", "2/3", 0.5], ["O", "6k", 0.3668, 0, 0.2805]], "relaxed_in": "r²SCAN", "starting_structure": "a calculated one from the Alexandria database"}, "ground_state": {"method": "r²SCAN", "program": "dft", "energy_above_hull_meV_per_atom": 66, "band_gap_eV": 0.29, "band_gap_with_spin_orbit_eV": 0.0, "magnetic_order": "antiferromagnetic"}, "notes_on_the_results": {"notes": ["HSE06 can hold up moments and open a false gap in a compound of a 4d or 5d metal that is really a metal, as many ruthenates and molybdates are."]}, "run_times": {"this_property": ["HSE06 single point with band energies, 5 runs (18 atoms, 48 k-points, spin-polarised): from 55 s to 93 s (both of those: bands at 6 k-points) on 16 vCPUs, summing to 6.2 min.", "PBEsol+U single point, 4 runs (18 atoms, 12 k-points, spin-polarised): 7 to 10 s each on 4 vCPUs (AMD EPYC), summing to 32 s.", "PBEsol+U search for the lowest filling of the orbitals (18 atoms, 12 k-points, spin-polarised, light settings): 24 s on 4 vCPUs (AMD EPYC).", "HSE06 single point with band energies (18 atoms, 48 k-points, bands at 6 k-points, spin-polarised): 4.8 min on 16 vCPUs (Intel Xeon).", "Together these used 3.0 vCPU-hours."]}}